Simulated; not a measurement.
{"formula": "Hg2O(NO3)", "space_group": "P2_1/c", "property": "infrared spectrum", "method": {"name": "r²SCAN+rVV10, from the harmonic vibrations at Γ and the Born charges, with the response to a field in r²SCAN", "program": "dft", "known_error": "In our tests of r²SCAN on 200 measured infrared and Raman lines of 41 crystals, half of the frequencies were within 1.6% and nine in ten within 7%, soft ones worst, but no intensity was compared with a measurement."}, "notes": ["By symmetry, the optical modes are 21Ag + 21Bg, seen in Raman spectra alone; and 20Au + 19Bu, seen in infrared spectra alone.", "Only a few kinds of bond are examined in naming a mode's motion, so it may also stretch others.", "The lines are at their harmonic, transverse frequencies. Stability away from Γ wasn't calculated. Intensities are areas, averaged over directions and for a mole of the formula as it's written. A relative one has the largest as 100, and is null where symmetry forbids the line. Brackets give the direction of the field that is absorbed. Only the main shares of the kinetic energy are given.", "The values leave out spin–orbit coupling.", "The remaining notes are on the crystal's structure and ground state.", "The gap in r²SCAN+rVV10 is typically 20 to 30% too narrow, by our tests."], "caution": "Some of these results are doubtful; see the notes after them.", "structure": {"cell": {"a": 5.532, "b": 6.649, "c": 11.378, "beta": 101.06}, "sites": [["Hg", "4e", 0.0029, 0.1846, 0.2605], ["Hg", "4e", 0.3249, 0.5179, 0.5564], ["N", "4e", 0.4476, 0.0263, 0.6363], ["O", "4e", 0.0153, 0.5539, 0.6453], ["O", "4e", 0.2396, 0.1041, 0.6024], ["O", "4e", 0.3658, 0.5946, 0.8953], ["O", "4e", 0.4673, 0.6265, 0.2047]], "relaxed_in": "r²SCAN+rVV10", "starting_structure": "a calculated one from the Materials Project"}, "values": {"infrared_active_lines": 39, "strongest_line_cm-1": 1285, "its_intensity_km_per_mol": 1006, "total_intensity_km_per_mol": 3446, "highest_polar_longitudinal_frequency_cm-1": 1417, "lines": [{"frequency_cm-1": 25, "symmetry": "Ag", "relative_intensity": null, "raman_active": true, "kinetic_energy": "Hg 91%"}, {"frequency_cm-1": 32, "symmetry": "Au (∥ b)", "relative_intensity": 0, "raman_active": false, "kinetic_energy": "Hg 95%"}, {"frequency_cm-1": 36, "symmetry": "Bg", "relative_intensity": null, "raman_active": true, "kinetic_energy": "Hg 81%, O 16%"}, {"frequency_cm-1": 44, "symmetry": "Bu (⊥ b)", "relative_intensity": 0, "raman_active": false, "kinetic_energy": "Hg 87%"}, {"frequency_cm-1": 44, "symmetry": "Au (∥ b)", "relative_intensity": 0, "raman_active": false, "kinetic_energy": "Hg 94%"}, {"frequency_cm-1": 50, "symmetry": "Bu (⊥ b)", "relative_intensity": 0, "raman_active": false, "kinetic_energy": "Hg 93%"}, {"frequency_cm-1": 51, "symmetry": "Ag", "relative_intensity": null, "raman_active": true, "kinetic_energy": "Hg 93%"}, {"frequency_cm-1": 54, "symmetry": "Au (∥ b)", "relative_intensity": 0, "raman_active": false, "kinetic_energy": "Hg 95%"}, {"frequency_cm-1": 55, "symmetry": "Ag", "relative_intensity": null, "raman_active": true, "kinetic_energy": "Hg 99%"}, {"frequency_cm-1": 58, "symmetry": "Bg", "relative_intensity": null, "raman_active": true, "kinetic_energy": "Hg 92%"}, {"frequency_cm-1": 64, "symmetry": "Bg", "relative_intensity": null, "raman_active": true, "kinetic_energy": "Hg 98%"}, {"frequency_cm-1": 68, "symmetry": "Ag", "relative_intensity": null, "raman_active": true, "kinetic_energy": "Hg 99%"}, {"frequency_cm-1": 71, "symmetry": "Bg", "relative_intensity": null, "raman_active": true, "kinetic_energy": "Hg 92%"}, {"frequency_cm-1": 73, "symmetry": "Bu (⊥ b)", "relative_intensity": 2, "raman_active": false, "kinetic_energy": "O 65%, Hg 26%"}, {"frequency_cm-1": 74, "symmetry": "Au (∥ b)", "relative_intensity": 0, "raman_active": false, "kinetic_energy": "Hg 88%"}, {"frequency_cm-1": 83, "symmetry": "Au (∥ b)", "relative_intensity": 0, "raman_active": false, "kinetic_energy": "Hg 81%, O 17%"}, {"frequency_cm-1": 89, "symmetry": "Ag", "relative_intensity": null, "raman_active": true, "kinetic_energy": "Hg 80%, O 18%"}, {"frequency_cm-1": 89, "symmetry": "Bu (⊥ b)", "relative_intensity": 1, "raman_active": false, "kinetic_energy": "O 48%, Hg 44%"}, {"frequency_cm-1": 92, "symmetry": "Ag", "relative_intensity": null, "raman_active": true, "kinetic_energy": "O 65%, Hg 20%", "motion": "shifts NO₃ groups"}, {"frequency_cm-1": 93, "symmetry": "Au (∥ b)", "relative_intensity": 5, "raman_active": false, "kinetic_energy": "O 60%, Hg 27%", "motion": "shifts NO₃ groups"}, {"frequency_cm-1": 95, "symmetry": "Bg", "relative_intensity": null, "raman_active": true, "kinetic_energy": "O 86%"}, {"frequency_cm-1": 95, "symmetry": "Bg", "relative_intensity": null, "raman_active": true, "kinetic_energy": "O 70%, Hg 16%", "motion": "shifts NO₃ groups"}, {"frequency_cm-1": 96, "symmetry": "Bu (⊥ b)", "relative_intensity": 5, "raman_active": false, "kinetic_energy": "O 57%, Hg 33%"}, {"frequency_cm-1": 96, "symmetry": "Au (∥ b)", "relative_intensity": 0, "raman_active": false, "kinetic_energy": "O 84%, N 15%", "motion": "shifts NO₃ groups"}, {"frequency_cm-1": 102, "symmetry": "Ag", "relative_intensity": null, "raman_active": true, "kinetic_energy": "O 85%", "motion": "shifts NO₃ groups"}, {"frequency_cm-1": 104, "symmetry": "Bu (⊥ b)", "relative_intensity": 4, "raman_active": false, "kinetic_energy": "O 60%, Hg 27%", "motion": "shifts NO₃ groups"}, {"frequency_cm-1": 109, "symmetry": "Au (∥ b)", "relative_intensity": 0, "raman_active": false, "kinetic_energy": "O 80%", "motion": "turns NO₃ groups"}, {"frequency_cm-1": 114, "symmetry": "Ag", "relative_intensity": null, "raman_active": true, "kinetic_energy": "O 84%"}, {"frequency_cm-1": 122, "symmetry": "Au (∥ b)", "relative_intensity": 0, "raman_active": false, "kinetic_energy": "O 76%, N 21%", "motion": "shifts NO₃ groups"}, {"frequency_cm-1": 125, "symmetry": "Bu (⊥ b)", "relative_intensity": 2, "raman_active": false, "kinetic_energy": "O 79%", "motion": "shifts NO₃ groups"}, {"frequency_cm-1": 126, "symmetry": "Bg", "relative_intensity": null, "raman_active": true, "kinetic_energy": "O 82%"}, {"frequency_cm-1": 130, "symmetry": "Ag", "relative_intensity": null, "raman_active": true, "kinetic_energy": "O 91%", "motion": "turns NO₃ groups"}, {"frequency_cm-1": 136, "symmetry": "Au (∥ b)", "relative_intensity": 0, "raman_active": false, "kinetic_energy": "O 96%", "motion": "turns NO₃ groups"}, {"frequency_cm-1": 137, "symmetry": "Bu (⊥ b)", "relative_intensity": 1, "raman_active": false, "kinetic_energy": "O 89%", "motion": "turns NO₃ groups"}, {"frequency_cm-1": 139, "symmetry": "Bg", "relative_intensity": null, "raman_active": true, "kinetic_energy": "Hg 60%, O 34%"}, {"frequency_cm-1": 142, "symmetry": "Bg", "relative_intensity": null, "raman_active": true, "kinetic_energy": "O 60%, Hg 30%"}, {"frequency_cm-1": 153, "symmetry": "Bu (⊥ b)", "relative_intensity": 0, "raman_active": false, "kinetic_energy": "Hg 86%"}, {"frequency_cm-1": 170, "symmetry": "Ag", "relative_intensity": null, "raman_active": true, "kinetic_energy": "O 83%"}, {"frequency_cm-1": 176, "symmetry": "Bg", "relative_intensity": null, "raman_active": true, "kinetic_energy": "O 88%", "motion": "turns NO₃ groups"}, {"frequency_cm-1": 182, "symmetry": "Ag", "relative_intensity": null, "raman_active": true, "kinetic_energy": "Hg 73%, O 26%"}, {"frequency_cm-1": 191, "symmetry": "Au (∥ b)", "relative_intensity": 0, "raman_active": false, "kinetic_energy": "O 99%", "motion": "turns NO₃ groups"}, {"frequency_cm-1": 194, "symmetry": "Bu (⊥ b)", "relative_intensity": 1, "raman_active": false, "kinetic_energy": "O 97%", "motion": "turns NO₃ groups"}, {"frequency_cm-1": 196, "symmetry": "Bg", "relative_intensity": null, "raman_active": true, "kinetic_energy": "Hg 84%, O 15%"}, {"frequency_cm-1": 212, "symmetry": "Ag", "relative_intensity": null, "raman_active": true, "kinetic_energy": "O 90%", "motion": "turns NO₃ groups"}, {"frequency_cm-1": 213, "symmetry": "Bg", "relative_intensity": null, "raman_active": true, "kinetic_energy": "O 89%", "motion": "turns NO₃ groups"}, {"frequency_cm-1": 273, "symmetry": "Au (∥ b)", "relative_intensity": 0, "raman_active": false, "kinetic_energy": "O 95%"}, {"frequency_cm-1": 283, "symmetry": "Ag", "relative_intensity": null, "raman_active": true, "kinetic_energy": "O 88%"}, {"frequency_cm-1": 334, "symmetry": "Bu (⊥ b)", "relative_intensity": 15, "raman_active": false, "kinetic_energy": "O 90%"}, {"frequency_cm-1": 340, "symmetry": "Bg", "relative_intensity": null, "raman_active": true, "kinetic_energy": "O 87%"}, {"frequency_cm-1": 468, "symmetry": "Au (∥ b)", "relative_intensity": 0, "raman_active": false, "kinetic_energy": "O 98%", "motion": "stretches Hg–O"}, {"frequency_cm-1": 483, "symmetry": "Ag", "relative_intensity": null, "raman_active": true, "kinetic_energy": "O 97%", "motion": "stretches Hg–O"}, {"frequency_cm-1": 491, "symmetry": "Bu (⊥ b)", "relative_intensity": 21, "raman_active": false, "kinetic_energy": "O 96%", "motion": "stretches Hg–O"}, {"frequency_cm-1": 503, "symmetry": "Bg", "relative_intensity": null, "raman_active": true, "kinetic_energy": "O 98%", "motion": "stretches Hg–O"}, {"frequency_cm-1": 533, "symmetry": "Bu (⊥ b)", "relative_intensity": 24, "raman_active": false, "kinetic_energy": "O 96%", "motion": "stretches Hg–O"}, {"frequency_cm-1": 562, "symmetry": "Bg", "relative_intensity": null, "raman_active": true, "kinetic_energy": "O 93%", "motion": "stretches Hg–O"}, {"frequency_cm-1": 568, "symmetry": "Au (∥ b)", "relative_intensity": 25, "raman_active": false, "kinetic_energy": "O 91%", "motion": "stretches Hg–O"}, {"frequency_cm-1": 569, "symmetry": "Ag", "relative_intensity": null, "raman_active": true, "kinetic_energy": "O 91%", "motion": "stretches Hg–O"}, {"frequency_cm-1": 709, "symmetry": "Bu (⊥ b)", "relative_intensity": 0, "raman_active": false, "kinetic_energy": "O 94%", "motion": "bends NO₃ groups"}, {"frequency_cm-1": 709, "symmetry": "Bg", "relative_intensity": null, "raman_active": true, "kinetic_energy": "O 94%", "motion": "bends NO₃ groups"}, {"frequency_cm-1": 710, "symmetry": "Au (∥ b)", "relative_intensity": 0, "raman_active": false, "kinetic_energy": "O 94%", "motion": "bends NO₃ groups"}, {"frequency_cm-1": 710, "symmetry": "Ag", "relative_intensity": null, "raman_active": true, "kinetic_energy": "O 94%", "motion": "bends NO₃ groups"}, {"frequency_cm-1": 719, "symmetry": "Bg", "relative_intensity": null, "raman_active": true, "kinetic_energy": "O 93%", "motion": "bends NO₃ groups"}, {"frequency_cm-1": 719, "symmetry": "Bu (⊥ b)", "relative_intensity": 1, "raman_active": false, "kinetic_energy": "O 93%", "motion": "bends NO₃ groups"}, {"frequency_cm-1": 719, "symmetry": "Ag", "relative_intensity": null, "raman_active": true, "kinetic_energy": "O 93%", "motion": "bends NO₃ groups"}, {"frequency_cm-1": 720, "symmetry": "Au (∥ b)", "relative_intensity": 0, "raman_active": false, "kinetic_energy": "O 93%", "motion": "bends NO₃ groups"}, {"frequency_cm-1": 805, "symmetry": "Bu (⊥ b)", "relative_intensity": 0, "raman_active": false, "kinetic_energy": "N 77%, O 23%", "motion": "bends NO₃ groups"}, {"frequency_cm-1": 807, "symmetry": "Au (∥ b)", "relative_intensity": 0, "raman_active": false, "kinetic_energy": "N 77%, O 23%", "motion": "bends NO₃ groups"}, {"frequency_cm-1": 807, "symmetry": "Bg", "relative_intensity": null, "raman_active": true, "kinetic_energy": "N 78%, O 22%", "motion": "bends NO₃ groups"}, {"frequency_cm-1": 809, "symmetry": "Ag", "relative_intensity": null, "raman_active": true, "kinetic_energy": "N 78%, O 22%", "motion": "bends NO₃ groups"}, {"frequency_cm-1": 1064, "symmetry": "Bu (⊥ b)", "relative_intensity": 1, "raman_active": false, "kinetic_energy": "O 99%", "motion": "stretches N–O symmetrically"}, {"frequency_cm-1": 1064, "symmetry": "Au (∥ b)", "relative_intensity": 1, "raman_active": false, "kinetic_energy": "O 99%", "motion": "stretches N–O symmetrically"}, {"frequency_cm-1": 1064, "symmetry": "Ag", "relative_intensity": null, "raman_active": true, "kinetic_energy": "O 99%", "motion": "stretches N–O symmetrically"}, {"frequency_cm-1": 1064, "symmetry": "Bg", "relative_intensity": null, "raman_active": true, "kinetic_energy": "O 99%", "motion": "stretches N–O symmetrically"}, {"frequency_cm-1": 1285, "symmetry": "Au (∥ b)", "relative_intensity": 100, "raman_active": false, "kinetic_energy": "N 71%, O 29%", "motion": "stretches N–O antisymmetrically"}, {"frequency_cm-1": 1301, "symmetry": "Ag", "relative_intensity": null, "raman_active": true, "kinetic_energy": "N 71%, O 29%", "motion": "stretches N–O antisymmetrically"}, {"frequency_cm-1": 1304, "symmetry": "Bu (⊥ b)", "relative_intensity": 32, "raman_active": false, "kinetic_energy": "N 71%, O 29%", "motion": "stretches N–O antisymmetrically"}, {"frequency_cm-1": 1321, "symmetry": "Bg", "relative_intensity": null, "raman_active": true, "kinetic_energy": "N 71%, O 29%", "motion": "stretches N–O antisymmetrically"}, {"frequency_cm-1": 1381, "symmetry": "Bg", "relative_intensity": null, "raman_active": true, "kinetic_energy": "N 71%, O 29%", "motion": "stretches N–O antisymmetrically"}, {"frequency_cm-1": 1383, "symmetry": "Bu (⊥ b)", "relative_intensity": 94, "raman_active": false, "kinetic_energy": "N 71%, O 29%", "motion": "stretches N–O antisymmetrically"}, {"frequency_cm-1": 1387, "symmetry": "Ag", "relative_intensity": null, "raman_active": true, "kinetic_energy": "N 71%, O 29%", "motion": "stretches N–O antisymmetrically"}, {"frequency_cm-1": 1393, "symmetry": "Au (∥ b)", "relative_intensity": 0, "raman_active": false, "kinetic_energy": "N 71%, O 29%", "motion": "stretches N–O antisymmetrically"}]}, "ground_state": {"method": "r²SCAN+rVV10", "program": "dft", "energy_above_hull_meV_per_atom": 0, "magnetic_order": "none"}, "notes_on_the_results": {"notes": ["The second strongest line, at 1383 cm⁻¹, is 94% as strong as the strongest, so a small error could make them change places.", "The Born charges, as means over directions and each element's atoms, are 1.89 for Hg, 2.02 for N and −1.45 for O. A line's dipole needn't follow from the mean Born charges, since their principal values run from 1.13 to 3.31 for Hg, from −0.09 to 3.33 for N and from −2.80 to −0.31 for O."]}, "run_times": {"this_property": ["r²SCAN+rVV10 finite-difference Γ-point phonons with their ground state (28 atoms, 40 k-points): 8.4 min on 16 vCPUs (Intel Xeon).", "r²SCAN DFPT permittivity and Born charges with their ground state (28 atoms, 40 k-points, further k-points of its own for the field's response): 75 s on 16 vCPUs (AMD EPYC).", "Together these used 2.6 vCPU-hours."]}}